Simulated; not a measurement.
{"formula": "Sc2Zn15Al2", "space_group": "R-3m", "property": "orbital make-up of the electronic states", "method": {"name": "r²SCAN, with Löwdin's projections of the states", "program": "our DFT code", "known_error": "In our tests on 61 crystals, our DFT code and VASP agreed within 0.05 eV on a centre and 1 point on a share nine times in ten, but another choice of orbitals often changes a share by 10 to 60% of itself, and typically moves a centre by 0.1 eV, or by 0.3 for an early metal's d and 0.7 for a metal's p."}, "notes": ["Our DFT code projects the states on free atoms' orbitals, made orthogonal by Löwdin's method, and our own script averages over energy, so counts and shares are approximate.", "A shell's centre is the mean energy of the middle 80% of its filled states, over all its element's atoms, and its marks are the means around their 10% and 90% points. Its count includes its share of the bonds, so a formally empty shell has one too.", "In our tests against measurement (in arXiv:1505.05245 and arXiv:2007.11150), r²SCAN put the d states of Zn and Cd 1.6 to 3.2 eV too high.", "Energies are from the Fermi level, and states are counted down to −17 eV. A shell may have gaps between its marks, so its centre is a mean and needn't be a level. Weight in a distant band can pull a mark far out, and the centre too.", "Densities of states are of both spins, and are converged to about 5%, except beside narrow peaks and in dips. Those at the Fermi level are averaged over about 0.1 eV, so beside a steep edge they take in its tail.", "The d shell of Sc is wide enough to take in part of the neighbours' states, so its weight in the filled states and at the Fermi level can be too high."], "caution": "Some of these results are doubtful; see the notes after them.", "structure": {"cell": {"a": 8.789, "c": 12.844}, "sites": [["Sc", "6c", 0, 0, 0.335], ["Zn", "9d", 0.5, 0, 0.5], ["Zn", "18f", 0.306, 0, 0], ["Zn", "18h", 0.1609, 0.8391, 0.4866], ["Al", "6c", 0, 0, 0.1012]], "relaxed_in": "r²SCAN", "starting_structure": "a calculated one from the Alexandria database"}, "values": {"filled_shells": {"Sc 3d": {"electrons_per_atom": 2.4, "centre_eV": -1.81, "lower_mark_eV": -5.7, "upper_mark_eV": -0.4}, "Zn 3d": {"electrons_per_atom": 10.0, "centre_eV": -8.12, "lower_mark_eV": -8.9, "upper_mark_eV": -7.5}, "Al 3p": {"electrons_per_atom": 3.3, "centre_eV": -4.16, "lower_mark_eV": -9.0, "upper_mark_eV": -1.1}}, "states_at_the_fermi_level_per_eV_per_atom": 0.19, "mean_states_per_eV_per_atom_in_ranges_from_the_fermi_level": {"−1.5 to 0 eV": 0.27, "−0.3 to 0 eV": 0.21, "0 to 0.3 eV": 0.2, "0 to 1.5 eV": 0.39}, "shares_at_the_fermi_level_percent": {"Sc 3d": 35, "Al 3p": 9, "Zn 3d": 2, "the rest": 55}, "states_at_the_fermi_level_per_eV_per_atom_of_its_element": {"Sc 3d": 0.64, "Zn 3d": 0.005, "Al 3p": 0.16}}, "ground_state": {"method": "r²SCAN", "program": "our DFT code", "energy_above_hull_meV_per_atom": 8, "magnetic_order": "none"}, "notes_on_the_results": {"notes": ["Within 1.5 eV of the Fermi level the density of states, per eV and atom and averaged over about 0.1 eV, is highest (0.75) at +1.45 eV. Within 1.5 eV of the Fermi level it is lowest (0.19) at −0.35 eV.", "The rest of the states lies in shells that aren't named, such as most elements' outer s, or in no orbital, as between the atoms. At the Fermi level it is so large that the named shells are a poor description. Most metals' empty p shells aren't projected on, so their neighbours' counts and shares take in part of that weight."]}, "run_times": {"this_property": ["Our DFT code, r²SCAN single point with density of states (19 atoms, 6×6×6 k-mesh, 10×10×10 k-mesh for the density of states): 43 s on 16 vCPUs (Intel Xeon)."]}}